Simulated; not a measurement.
{"formula": "HfAgAu", "space_group": "I4mm", "property": "relaxed structure and formation energy", "method": {"name": "r²SCAN", "program": "our DFT code", "known_error": "On alloys and other crystals with few anions or none in our tests, it missed measured formation enthalpies by 0.05 eV per atom and volumes by 1.5% on average. Its competing phases and elements may have used any of our builds. Put on one zero, their energies agreed within 0.13 meV per atom in nine of ten, but about one magnetic run in fifty ended in another state."}, "notes": ["A learned potential took the relaxation's first steps, and DFT finished it. No distortion of lower symmetry was looked for, except any that an order of spins or orbitals brings, so the crystal may be unstable against one.", "The values with spin–orbit coupling rest on a further run, with no atom moved and the spins started along c. All the others leave it out. In our tests on six compounds, our DFT code and VASP differed by 0.01 eV per atom on average in the coupling's effect on the formation energy.", "The hull is built from a list of measured and predicted phases of these elements, in the same method. Most of those were relaxed by a learned potential and then loosely by DFT, which in a few left the potential's cell as it was.", "In our tests the cohesive energies of 22 transition metals missed by 0.4 eV per atom on average, and a compound carries its elements' errors in proportion.", "The states at the Fermi level are averaged over about 0.1 eV.", "The formation energy is relative to hcp Hf, fcc Ag and fcc Au.", "Our list of phases has no other structure of this formula, so none was compared."], "caution": "Some of these results are doubtful; see the notes after them.", "structure": {"cell": {"a": 3.534, "c": 8.813}, "sites": [["Hf", "2a", 0, 0, 0], ["Ag", "2a", 0, 0, 0.3274], ["Au", "2a", 0, 0, 0.6654]], "relaxed_in": "r²SCAN", "before_relaxation": {"source": "a calculated one from the Open Quantum Materials Database", "space_group": "I4mm", "cell": {"a": 3.553, "c": 8.84}, "sites": [["Hf", "2a", 0, 0, 0], ["Ag", "2a", 0, 0, 0.328], ["Au", "2a", 0, 0, 0.6646]]}}, "values": {"formation_energy_eV_per_atom": -0.314, "energy_above_hull_meV_per_atom": 75, "cohesive_energy_eV_per_atom": 4.53, "band_gap_eV": 0.0, "states_at_fermi_level_per_eV_per_atom": 0.29, "unenhanced_sommerfeld_coefficient_mJ_per_K2_per_mol_of_atoms": 0.68, "density_g_per_cm3": 14.58, "volume_Å3_per_atom": 18.35, "magnetic_order": "ferromagnetic", "kind_of_order_is_decided_in_this_method": false, "net_moment_μB_per_formula_unit": 0.3, "formation_energy_with_spin_orbit_eV_per_atom": -0.334, "band_gap_with_spin_orbit_eV": 0.0, "states_at_fermi_level_with_spin_orbit_per_eV_per_atom": 0.3, "dimensions_of_bonding": 3, "is_polar": true, "nearest_neighbours_Å": {"Ag–Au": 2.88, "Hf–Ag": 2.89}, "neighbours": {"Hf": "5 Ag (1 at 2.89 and 4 at 2.93 Å), 5 Au (4 at 2.89 and 1 at 2.95 Å) and 4 Hf at 3.53 Å", "Ag": "5 Au (4 at 2.88 and 1 at 2.98 Å) and 5 Hf (1 at 2.89 and 4 at 2.93 Å)", "Au": "5 Ag (4 at 2.88 and 1 at 2.98 Å) and 5 Hf (4 at 2.89 and 1 at 2.95 Å)"}, "shortest_distances_of_other_pairs_Å": {"Ag–Ag": 3.53, "Au–Au": 3.53}, "lowest_mixture_of_other_formulas": [{"formula": "HfAu", "space_group": "P4/nmm", "share_of_atoms": 0.667, "formation_energy_eV_per_atom": -0.584, "structure_is_from": "the Materials Project"}, {"formula": "Ag", "share_of_atoms": 0.333}], "energy_above_that_mixture_meV_per_atom": 75}, "notes_on_the_results": {"notes": ["The magnetic order is undecided, since the lowest states are too close to rank with confidence. DFT often gives a metal weak moments that the real one lacks, so this one's may not be real.", "Its electrons could fill whole bands, but these overlap the next by at least 0.78 eV."]}, "run_times": {"relaxation_and_ground_state": ["The learned potential PET-MAD, first guess at the structure, which DFT may not use (3 atoms): 11 s on 4 vCPUs (AMD EPYC).", "Our DFT code, r²SCAN single point, 8 runs: from 5 s (3 atoms, 864 k-points, light settings) to 37 s (6 atoms, 432 k-points, spin-polarised, light settings) on 4 vCPUs (Intel Xeon), summing to 1.8 min.", "Our DFT code, r²SCAN single point, 2 runs (6 atoms, spin-polarised): 18 s (512 k-points, light settings) and 22 s (2,000 k-points) on 16 vCPUs (AMD EPYC).", "Our DFT code, r²SCAN relaxation (3 atoms, 864 k-points, spin-polarised, 5 steps): 22 s on 4 vCPUs (Intel Xeon).", "Our DFT code, r²SCAN relaxation, 3 runs (3 atoms, 4,000 k-points): from 16 s (6 steps) to 23 s (spin-polarised, 4 steps) on 16 vCPUs (AMD EPYC), summing to 55 s.", "Our DFT code, r²SCAN single point with band energies (3 atoms, 4,000 k-points, bands at 348 k-points, spin-polarised): 22 s on 16 vCPUs (AMD EPYC).", "Our DFT code, r²SCAN single point with density of states (3 atoms, 3,087 k-points, spin-polarised): 42 s on 4 vCPUs (Intel Xeon).", "Our DFT code, r²SCAN+SOC single point with density of states (3 atoms, 3,087 k-points): 31 s on 16 vCPUs (AMD EPYC).", "Together these used 52 vCPU-minutes."]}}